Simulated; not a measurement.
{"material": "amorphous Lu₀.₇Mg₀.₃O₁.₃₅ on 4H-SiC", "family": "amorphous insulators on GaN and silicon carbide", "design": {"channel": "4H-SiC", "host": "Lu", "guest": "Mg", "share": 0.3, "nitrogen": 0}, "what": "one cell of amorphous Lu₀.₇Mg₀.₃O₁.₃₅", "formula": "Lu32Mg14O62", "method": "Quenched from the melt with the learned potential PET-MAD, which also gave the vibrations, and relaxed with its cell in r²SCAN (our DFT code). The gap with vibrations is from one snapshot, so its difference from the gap at rest is noisy. A gap is at Γ. It passes over one filled level for every 20 anions, and up to as many empty ones that are spread over fewer than ten atoms. The optical permittivity is from r²SCAN in VASP.", "check_against_measurements": {"summary": "Barriers for holes were compared with 18 photoemission values from three groups, mostly of simple oxides on GaN. A change of insulator within one group's values was 0.63 eV off, against 1.03 eV for predicting no change, but among the metal oxides alone it was hardly better than predicting no change. Barriers for electrons failed the same check (1.6 eV off, no better than no change), and oxynitrides, the interface's own dipole and the other properties are unchecked.", "properties": {"barrier for holes": {"bar": "missed, with an error in a change of 0.63 eV, where 0.5 was allowed and predicting no change gives 1.03", "least_change_taken_as_resolved": "0.65 eV"}}, "failed": {"barrier for electrons": "an error in a change of 1.63 eV, against a bar of 0.50 and 1.60 for predicting no change"}}, "known_limit": "Against 12 measured cases on GaN and SiC, ten of this method's conduction edges were within about 0.8 eV, as often high as low. MgO's was about 3 eV too low, and that of an oxide of Al and Ti 1.5 eV too high. So a change in the barrier for electrons between insulators was no better than predicting none.", "caveats": ["By our own rule, a cell is partly crystallised if its cations' strongest Bragg peak is over half a perfect crystal's. Glassy ones have 0.15 to 0.4 of it, and some lie between.", "The hybrid's gaps of these glasses can miss those of real films by about 2 eV either way. Silica's is 9.9 eV against a measured 8.9 (Afanas'ev and Stesmans, 2000), and MgO's barriers on GaN are 2.3 eV for holes and 0.1 for electrons, against a measured 1.2 and 2.8 (Supardan and colleagues, 2019)."], "quench_ps": 14.7, "partly_crystallised": false, "density_g_cm3": 7.929, "optical_permittivity_zz": 3.498, "gap_ev": {"r2scan": 3.696, "hse06": 4.817, "dielectric_dependent_pbe0": 5.882, "dielectric_dependent_pbe0_with_vibrations": 5.801}, "cations": {"Lu": {"anions_around": 6.0, "median_bond_angstrom": 2.245}, "Mg": {"anions_around": 4.429, "median_bond_angstrom": 1.998}}, "largest_force_left_ev_angstrom": 0.064, "structure_from_learned_potential": {"lattice_angstrom": [[11.337, 0.0, 0.0], [0.0, 11.337, 0.0], [0.0, 0.0, 11.337]], "sites_fractional": [["Lu", 0.6369, 0.1481, 0.7875], ["O", 0.492, 0.2613, 0.7337], ["O", 0.3655, 0.0213, 0.2112], ["Lu", 0.0007, 0.0285, 0.3593], ["Mg", 0.6073, 0.5622, 0.1979], ["O", 0.9618, 0.609, 0.5043], ["O", 0.2216, 0.4648, 0.37], ["Mg", 0.4686, 0.8842, 0.7502], ["O", 0.5562, 0.5703, 0.0381], ["O", 0.447, 0.5005, 0.8176], ["O", 0.4617, 0.5089, 0.5642], ["O", 0.2641, 0.6892, 0.8626], ["O", 0.3347, 0.2591, 0.5111], ["O", 0.9147, 0.3447, 0.3763], ["Lu", 0.0658, 0.6411, 0.6536], ["Lu", 0.8175, 0.5052, 0.4126], ["Mg", 0.7363, 0.8226, 0.4555], ["O", 0.8119, 0.1119, 0.719], ["Lu", 0.1684, 0.8596, 0.8049], ["Lu", 0.5256, 0.6397, 0.4438], ["O", 0.5657, 0.1425, 0.4139], ["Lu", 0.4069, 0.668, 0.9926], ["Lu", 0.8699, 0.4397, 0.8691], ["Mg", 0.8981, 0.8068, 0.9114], ["Mg", 0.7617, 0.7608, 0.2287], ["O", 0.067, 0.2691, 0.1903], ["O", 0.4712, 0.5079, 0.2984], ["Lu", 0.5938, 0.4243, 0.6952], ["O", 0.3609, 0.9968, 0.5033], ["O", 0.8919, 0.0915, 0.4944], ["O", 0.7051, 0.6527, 0.4932], ["O", 0.2091, 0.9379, 0.983], ["Lu", 0.6982, 0.0504, 0.3039], ["Lu", 0.164, 0.818, 0.1175], ["O", 0.3789, 0.7451, 0.3936], ["Mg", 0.0742, 0.3254, 0.0288], ["O", 0.419, 0.2682, 0.2528], ["O", 0.7842, 0.8602, 0.6084], ["O", 0.61, 0.9651, 0.1621], ["Lu", 0.105, 0.3183, 0.3762], ["Lu", 0.3738, 0.3273, 0.8807], ["O", 0.7261, 0.773, 0.861], ["Lu", 0.1797, 0.1047, 0.1336], ["Lu", 0.4757, 0.8599, 0.2551], ["Lu", 0.8705, 0.2758, 0.2025], ["Mg", 0.3137, 0.4277, 0.5132], ["O", 0.2511, 0.2257, 0.762], ["Lu", 0.2436, 0.8515, 0.4766], ["O", 0.7259, 0.5479, 0.7649], ["O", 0.3215, 0.9808, 0.7805], ["Lu", 0.3512, 0.1377, 0.3715], ["Lu", 0.8767, 0.2563, 0.5799], ["Lu", 0.9247, 0.1391, 0.8787], ["O", 0.4859, 0.8373, 0.9252], ["Lu", 0.9848, 0.7394, 0.3759], ["O", 0.5397, 0.0256, 0.6812], ["O", 0.6045, 0.714, 0.2668], ["O", 0.0592, 0.299, 0.5574], ["O", 0.0537, 0.8916, 0.4853], ["O", 0.0252, 0.5276, 0.7934], ["O", 0.6026, 0.9063, 0.4001], ["O", 0.5101, 0.742, 0.6566], ["O", 0.8534, 0.282, 0.0117], ["O", 0.662, 0.2194, 0.1981], ["O", 0.8685, 0.0914, 0.2296], ["O", 0.7789, 0.5257, 0.0159], ["O", 0.1973, 0.3878, 0.9146], ["O", 0.0602, 0.0249, 0.7752], ["O", 0.3497, 0.7637, 0.1443], ["O", 0.7087, 0.435, 0.258], ["Lu", 0.3697, 0.137, 0.6549], ["O", 0.4868, 0.3276, 0.0351], ["Mg", 0.8999, 0.9555, 0.1193], ["Mg", 0.3792, 0.9774, 0.9509], ["Mg", 0.3956, 0.4109, 0.1587], ["O", 0.1642, 0.1275, 0.343], ["O", 0.2891, 0.5394, 0.0963], ["Mg", 0.9106, 0.6108, 0.0961], ["Mg", 0.1958, 0.1016, 0.8672], ["O", 0.9461, 0.2999, 0.7673], ["O", 0.2234, 0.7611, 0.6355], ["O", 0.5719, 0.0732, 0.9454], ["O", 0.6883, 0.3302, 0.8465], ["O", 0.9942, 0.7899, 0.757], ["O", 0.8473, 0.9831, 0.9547], ["O", 0.3297, 0.1439, 0.9973], ["Lu", 0.6661, 0.9085, 0.9847], ["Lu", 0.4913, 0.1475, 0.1121], ["O", 0.0022, 0.4775, 0.0377], ["O", 0.8153, 0.7988, 0.0783], ["Mg", 0.5393, 0.0032, 0.5166], ["O", 0.0619, 0.9576, 0.1841], ["Lu", 0.289, 0.6113, 0.2764], ["O", 0.1539, 0.743, 0.3038], ["Lu", 0.9282, 0.9671, 0.6421], ["Lu", 0.6989, 0.7173, 0.6832], ["Lu", 0.3605, 0.6184, 0.7002], ["Lu", 0.6723, 0.3642, 0.0326], ["O", 0.0818, 0.1609, 0.9811], ["O", 0.2178, 0.5071, 0.6408], ["O", 0.846, 0.8733, 0.3318], ["O", 0.8747, 0.6313, 0.2667], ["Lu", 0.1215, 0.3586, 0.7235], ["Mg", 0.6757, 0.6199, 0.9237], ["O", 0.7102, 0.3714, 0.5307], ["Lu", 0.5807, 0.323, 0.3523], ["Lu", 0.1397, 0.5626, 0.9493], ["O", 0.038, 0.723, 0.0167]]}, "structure_after_r2scan": {"lattice_angstrom": [[11.212, 0.104, -0.101], [0.104, 11.391, 0.016], [-0.101, 0.016, 11.367]], "sites_fractional": [["Lu", 0.637, 0.1434, 0.7931], ["O", 0.4909, 0.256, 0.7326], ["O", 0.3718, 0.0252, 0.2134], ["Lu", 0.0029, 0.0272, 0.3575], ["Mg", 0.6097, 0.5656, 0.1985], ["O", 0.9632, 0.6104, 0.5022], ["O", 0.2214, 0.4663, 0.3694], ["Mg", 0.467, 0.8795, 0.7503], ["O", 0.553, 0.5682, 0.039], ["O", 0.4497, 0.4929, 0.8162], ["O", 0.4609, 0.5054, 0.5642], ["O", 0.2649, 0.6864, 0.8617], ["O", 0.3206, 0.2578, 0.5111], ["O", 0.9186, 0.3453, 0.3757], ["Lu", 0.0656, 0.6432, 0.6529], ["Lu", 0.8222, 0.5064, 0.407], ["Mg", 0.7348, 0.8152, 0.4523], ["O", 0.8098, 0.1148, 0.7103], ["Lu", 0.1682, 0.8593, 0.8068], ["Lu", 0.5263, 0.6337, 0.4456], ["O", 0.5673, 0.1448, 0.4216], ["Lu", 0.404, 0.6724, 0.9976], ["Lu", 0.8687, 0.4429, 0.867], ["Mg", 0.8973, 0.8077, 0.9072], ["Mg", 0.7627, 0.7697, 0.2236], ["O", 0.0714, 0.2698, 0.1921], ["O", 0.4742, 0.5092, 0.2986], ["Lu", 0.5918, 0.4181, 0.6959], ["O", 0.3646, 0.996, 0.5067], ["O", 0.8762, 0.0898, 0.4804], ["O", 0.7074, 0.648, 0.4944], ["O", 0.2139, 0.9371, 0.9825], ["Lu", 0.7068, 0.0506, 0.3151], ["Lu", 0.1636, 0.8193, 0.1158], ["O", 0.3818, 0.7455, 0.3964], ["Mg", 0.069, 0.3258, 0.0299], ["O", 0.4185, 0.2703, 0.2568], ["O", 0.7796, 0.8607, 0.6056], ["O", 0.6193, 0.9606, 0.1667], ["Lu", 0.1119, 0.3139, 0.38], ["Lu", 0.3735, 0.3225, 0.883], ["O", 0.7249, 0.7705, 0.8605], ["Lu", 0.1824, 0.1067, 0.1356], ["Lu", 0.479, 0.8624, 0.2588], ["Lu", 0.8704, 0.2753, 0.2038], ["Mg", 0.3128, 0.427, 0.5144], ["O", 0.2478, 0.2231, 0.7641], ["Lu", 0.2471, 0.8524, 0.4796], ["O", 0.7221, 0.5443, 0.7635], ["O", 0.3188, 0.9797, 0.7789], ["Lu", 0.3577, 0.1372, 0.3747], ["Lu", 0.8713, 0.2531, 0.5744], ["Lu", 0.9235, 0.1427, 0.874], ["O", 0.4859, 0.8345, 0.9263], ["Lu", 0.9869, 0.74, 0.3753], ["O", 0.5406, 0.0207, 0.6892], ["O", 0.6101, 0.7149, 0.2702], ["O", 0.0564, 0.2899, 0.5578], ["O", 0.0536, 0.893, 0.4875], ["O", 0.0229, 0.5294, 0.7898], ["O", 0.6021, 0.9089, 0.4037], ["O", 0.511, 0.7362, 0.6599], ["O", 0.8571, 0.2876, 0.0137], ["O", 0.6642, 0.2169, 0.2066], ["O", 0.8711, 0.0912, 0.2262], ["O", 0.7762, 0.5308, 0.0114], ["O", 0.1964, 0.3855, 0.9155], ["O", 0.0552, 0.0245, 0.7766], ["O", 0.3517, 0.7651, 0.1491], ["O", 0.7133, 0.4346, 0.2523], ["Lu", 0.3653, 0.1344, 0.6559], ["O", 0.4868, 0.3274, 0.0392], ["Mg", 0.9002, 0.965, 0.1102], ["Mg", 0.3848, 0.982, 0.9491], ["Mg", 0.3935, 0.4116, 0.1604], ["O", 0.167, 0.1231, 0.3441], ["O", 0.2858, 0.544, 0.0985], ["Mg", 0.9084, 0.6155, 0.0924], ["Mg", 0.1933, 0.1004, 0.8697], ["O", 0.942, 0.3018, 0.7648], ["O", 0.2257, 0.7609, 0.6369], ["O", 0.5633, 0.0695, 0.9482], ["O", 0.6862, 0.3267, 0.849], ["O", 0.9915, 0.7931, 0.753], ["O", 0.8368, 0.9915, 0.9465], ["O", 0.3296, 0.1465, 0.9997], ["Lu", 0.6641, 0.9068, 0.9863], ["Lu", 0.4947, 0.1474, 0.1167], ["O", 0.0007, 0.4819, 0.033], ["O", 0.8213, 0.8053, 0.0758], ["Mg", 0.5477, 0.0042, 0.5247], ["O", 0.0638, 0.9606, 0.1809], ["Lu", 0.2897, 0.6124, 0.2785], ["O", 0.1557, 0.7478, 0.304], ["Lu", 0.9244, 0.9663, 0.6374], ["Lu", 0.7017, 0.7146, 0.682], ["Lu", 0.3612, 0.6147, 0.7016], ["Lu", 0.6713, 0.3714, 0.032], ["O", 0.0787, 0.1602, 0.9824], ["O", 0.2159, 0.5058, 0.6402], ["O", 0.8464, 0.8736, 0.3345], ["O", 0.8756, 0.6343, 0.2638], ["Lu", 0.1188, 0.3581, 0.7206], ["Mg", 0.6657, 0.6189, 0.9178], ["O", 0.7091, 0.3719, 0.523], ["Lu", 0.5861, 0.3231, 0.3522], ["Lu", 0.1406, 0.5615, 0.9483], ["O", 0.0404, 0.7262, 0.0097]]}, "run_times": ["r²SCAN and HSE06 on the channel's crystal in our DFT code (8 atoms): 8 s on 16 vCPUs (Intel Xeon).", "melt, quench and vibrations of the glass with PET-MAD, 6 runs (108 atoms): 1,909 to 2,036 s each on 4 vCPUs (AMD EPYC).", "r²SCAN relaxation of the glass in our DFT code, 6 runs (108 atoms): 130 to 658 s each on 16 vCPUs (AMD EPYC, Intel Xeon).", "levels of the glass in our DFT code, once with HSE06 and twice with dielectric-dependent PBE0, 6 runs (108 atoms): 650 to 868 s each on 16 vCPUs (AMD EPYC, Intel Xeon).", "melt and quench of the insulator on the channel with PET-MAD, 10 runs (281 atoms): 825 to 1,439 s each on 16 vCPUs (AMD EPYC, Intel Xeon).", "r²SCAN relaxation of the stack in our DFT code, 10 runs (377 atoms): 277 to 1,169 s each on 16 vCPUs (Intel Xeon)."]}